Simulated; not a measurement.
{"formula": "Ca2ScTcO6", "space_group": "P2_1/c", "property": "Bader charges", "method": {"name": "r²SCAN, with Bader's analysis of the density", "program": "our DFT code", "known_error": "In our tests on over 100 crystals, our DFT code's and VASP's mean charges of an element differed by 0.01 e in the median, and by about 0.3 e at most, in perchlorates, where our DFT code's match a calculation with all the electrons."}, "notes": ["A Bader charge is not an oxidation state: in a salt it's usually smaller, and in an alloy it also counts how the atoms share the space.", "Our own script averages the atoms' charges, and gives any maximum of the density on a bond between two like atoms of a non-metal or metalloid to those atoms.", "Electrons between the atoms, as in an electride, count as an atom's unless the density has a maximum there.", "The remaining notes are on the crystal's structure and ground state.", "Without a U, r²SCAN can turn an insulating oxide or halide with moments into a metal.", "r²SCAN can give a metal moments that are too large, or that the real one lacks, and can choose the wrong order."], "caution": "The crystal's structure or ground state is in some doubt; see the notes after the results.", "structure": {"cell": {"a": 5.456, "b": 5.617, "c": 9.503, "beta": 125.27}, "sites": [["Ca", "4e", 0.2634, 0.0521, 0.7483], ["Sc", "2a", 0, 0, 0], ["Tc", "2d", 0.5, 0, 0.5], ["O", "4e", 0.1663, 0.029, 0.2593], ["O", "4e", 0.2597, 0.7004, 0.0505], ["O", "4e", 0.3589, 0.2154, 0.0507]], "relaxed_in": "r²SCAN", "starting_structure": "a calculated one from the Alexandria database"}, "values": {"mean_charges_e": {"Ca": 1.6, "Sc": 2.08, "Tc": 2.34, "O": -1.27}, "mean_basin_volumes_Å3": {"Ca": 11.5, "Sc": 8.1, "Tc": 9.5, "O": 13.0}}, "ground_state": {"method": "r²SCAN", "program": "our DFT code", "energy_above_hull_meV_per_atom": 0, "magnetic_order": "ferromagnetic", "kind_of_order_is_decided_in_this_method": false}, "notes_on_the_results": {"notes": ["The remaining notes are on the crystal's structure and ground state.", "The magnetic order is undecided, since the lowest states are too close to rank with confidence."]}, "run_times": {"this_property": ["Our DFT code, r²SCAN single point with Bader charges (20 atoms, 400 k-points, spin-polarised): 94 s on 16 vCPUs (Intel Xeon)."]}}